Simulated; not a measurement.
{"formula": "NpPS", "space_group": "Cm", "property": "electric field gradients and quadrupole couplings", "method": {"name": "r²SCAN", "program": "dft", "known_error": "In our tests on 74 crystals, none a known magnet or with a U, 83 quadrupole couplings lay typically 10% from the measured ones, but small ones can be far off, and in four salts with nearly degenerate d orbitals Fe's Mössbauer splittings were mostly 1.6 to 3 times too large."}, "notes": ["The gradients are for atoms at rest. Vzz is the tensor's principal value of largest size. A coupling is the size of eQVzz/h, for the isotope's tabulated quadrupole moment Q (Stone, IAEA, INDC(NDS)-0833, 2021). A site's number counts its element's sites in the structure's order.", "Spin–orbit coupling is left out, which can move the gradients at and beside Np. In our tests it moved some heavy elements' by next to nothing, and Bi's in Bi₂Se₃ by over half.", "The gradients are those of the magnetic state, whose order, uneven filling of the orbitals or slight distortion can give a site a gradient or an asymmetry that the structure's symmetry forbids. Where it makes a site's atoms differ, the largest is given. An NQR line leaves out the hyperfine field of that order, which would split it.", "The remaining notes are on the crystal's structure and ground state.", "The crystal's structure is within 0.1 Å of space group Imm2.", "A partly filled 5f shell has several states in r²SCAN, and a calculation can end in one that is up to 0.1 eV per atom above the lowest, with another gap and another ranking of the magnetic orders. In our tests, r²SCAN's volumes for metals with moments on uranium, plutonium or americium ran from 6% too small to 15% too large. An order of the 5f electrons can distort a crystal far more here than it really does: in our tests it strained a cubic one by 3.5%.", "The ground state's moments on neptunium are the spins alone, without the orbital moments that spin–orbit coupling brings. The real moments on neptunium, and their order, may be quite different, and in many such metals they vanish.", "DFT can miss strong correlation in the 5f bands of neptunium, so the real states at the Fermi level may be quite different.", "r²SCAN can give a metal moments that are too large, or that the real one lacks, and can choose the wrong order."], "caution": "Some of these results are doubtful; see the notes after them.", "structure": {"cell": {"a": 17.183, "b": 3.764, "c": 3.922, "beta": 103.13}, "sites": [["Np", "2a", 0, 0, 0], ["Np", "2a", 0.2785, 0, 0.2812], ["P", "2a", 0.1379, 0, 0.665], ["P", "2a", 0.6406, 0, 0.0306], ["S", "2a", 0.454, 0, 0.4505], ["S", "2a", 0.8253, 0, 0.8208]], "relaxed_in": "r²SCAN", "starting_structure": "a calculated one from the Open Quantum Materials Database"}, "values": {"sites": {"Np1": {"Vzz_1e21_V_per_m2": null}, "Np2": {"Vzz_1e21_V_per_m2": null}, "P1": {"Vzz_1e21_V_per_m2": -12.5, "asymmetry": 0.53}, "P2": {"Vzz_1e21_V_per_m2": -13.3, "asymmetry": 0.27}, "S1": {"Vzz_1e21_V_per_m2": -1.35, "asymmetry": 0.91, "Vzz_axis": "towards a neighbouring Np", "isotope": "33S", "quadrupole_coupling_size_MHz": 2.26, "highest_NQR_line_MHz": 1.28}, "S2": {"Vzz_1e21_V_per_m2": -1.44, "asymmetry": 0.76, "Vzz_axis": "towards a neighbouring Np", "isotope": "33S", "quadrupole_coupling_size_MHz": 2.42, "highest_NQR_line_MHz": 1.32}}}, "ground_state": {"method": "r²SCAN", "program": "dft", "energy_above_hull_meV_per_atom": 17, "magnetic_order": "ferrimagnetic", "kind_of_order_is_decided_in_this_method": false}, "notes_on_the_results": {"notes": ["In 10²¹ V/m², Vzz comes out as +14.0 (asymmetry 0.57) at Np1 and +14.3 (asymmetry 0.35) at Np2. That isn't given as a value, since the f shell may be partly filled, and this calculation can't be relied on for which of its orbitals are filled.", "By Löwdin's projections, S1's p orbital along the axis of Vzz holds 1.55 electrons, and the two across it 1.50 each on average; S2's p orbital along the axis of Vzz holds 1.55 electrons, and the two across it 1.50 each on average. These counts move charge from anions to cations, so they compare only between sites with like neighbours, and to about 0.03 electron. In our tests an imbalance of under 0.2 electron followed the gradient poorly.", "At P1 and P2, a coarser mesh of k-points may change the gradient by up to a quarter, or by 0.04 × 10²¹ V/m² where it is small.", "Where the asymmetry is near 1, Vzz's sign and axis say little.", "The remaining notes are on the crystal's structure and ground state.", "The crystal's relaxation began in space group I4/mmm with 6 atoms in the primitive cell, and didn't keep that symmetry.", "The crystal lies 17 meV per atom above another structure of this formula, one built by analogy with a form of CePS, in space group I4mm.", "Its opposed Np moments are equal, as in an antiferromagnet, and it counts as ferrimagnetic only because no symmetry relates their sites.", "Against the structure on which the magnetic orders were first compared, the lowest one's relaxation strains the crystal by up to 3.4% and shifts atoms by up to 0.36 Å.", "Spin–orbit coupling takes the ground state's density of states at the Fermi level from 0.17 to 0.22 per eV per atom."]}, "run_times": {"this_property": ["r²SCAN single point with electric field gradients, 2 runs (12 atoms, spin-polarised): 1.8 min (392 k-points) and 8.7 min (864 k-points) on 16 vCPUs.", "r²SCAN single point (12 atoms, 450 k-points, spin-polarised): 4.5 min on 16 vCPUs (Intel Xeon).", "Together these used 4.0 vCPU-hours."]}}